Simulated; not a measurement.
{"formula": "Nb4AlC2", "space_group": "Cmcm", "property": "orbital make-up of the electronic states", "method": {"name": "r²SCAN, with Löwdin's projections of the states", "program": "our DFT code", "known_error": "In our tests on 61 crystals, our DFT code and VASP agreed within 0.05 eV on a centre and 1 point on a share nine times in ten, but another choice of orbitals often changes a share by 10 to 60% of itself, and typically moves a centre by 0.1 eV, or by 0.3 for an early metal's d and 0.7 for a metal's p."}, "notes": ["Our DFT code projects the states on free atoms' orbitals, made orthogonal by Löwdin's method, and our own script averages over energy, so counts and shares are approximate.", "A shell's centre is the mean energy of the middle 80% of its filled states, over all its element's atoms, and its marks are the means around their 10% and 90% points. Its count includes its share of the bonds, so a formally empty shell has one too.", "Energies are from the Fermi level, and states are counted down to −17 eV. A shell may have gaps between its marks, so its centre is a mean and needn't be a level. Weight in a distant band can pull a mark far out, and the centre too.", "Densities of states are of both spins, and are converged to about 5%, except beside narrow peaks and in dips. Those at the Fermi level are averaged over about 0.1 eV, so beside a steep edge they take in its tail.", "The rest of the states lies in shells that aren't named, such as most elements' outer s, or in no orbital, as between the atoms. Most metals' empty p shells aren't projected on, so their neighbours' counts and shares take in part of that weight."], "structure": {"cell": {"a": 3.286, "b": 10.588, "c": 11.298}, "sites": [["Nb", "4a", 0, 0, 0], ["Nb", "4c", 0, 0.4147, 0.25], ["Nb", "8f", 0, 0.2628, 0.6071], ["Al", "4c", 0, 0.1069, 0.25], ["C", "8f", 0, 0.3638, 0.0608]], "relaxed_in": "r²SCAN", "starting_structure": "a calculated one from the Alexandria database"}, "values": {"filled_shells": {"Nb 4d": {"electrons_per_atom": 4.1, "centre_eV": -2.97, "lower_mark_eV": -7.1, "upper_mark_eV": -0.7}, "Al 3p": {"electrons_per_atom": 2.2, "centre_eV": -2.79, "lower_mark_eV": -5.6, "upper_mark_eV": -1.4}, "C 2p": {"electrons_per_atom": 3.2, "centre_eV": -4.28, "lower_mark_eV": -5.8, "upper_mark_eV": -2.7}}, "states_at_the_fermi_level_per_eV_per_atom": 0.41, "mean_states_per_eV_per_atom_in_ranges_from_the_fermi_level": {"−1.5 to 0 eV": 0.44, "−0.3 to 0 eV": 0.44, "0 to 0.3 eV": 0.38, "0 to 1.5 eV": 0.48}, "shares_at_the_fermi_level_percent": {"Nb 4d": 85, "C 2p": 6, "Al 3p": 4, "the rest": 5}, "states_at_the_fermi_level_per_eV_per_atom_of_its_element": {"Nb 4d": 0.62, "Al 3p": 0.12, "C 2p": 0.083}}, "ground_state": {"method": "r²SCAN", "program": "our DFT code", "energy_above_hull_meV_per_atom": 46, "magnetic_order": "none"}, "notes_on_the_results": {"notes": ["Within 1.5 eV of the Fermi level the density of states, per eV and atom and averaged over about 0.1 eV, is highest (0.74) at +1.30 eV. Within 1.5 eV of the Fermi level it is lowest (0.30) at −0.55 eV."]}, "run_times": {"this_property": ["Our DFT code, r²SCAN single point with density of states (14 atoms, 484 k-points, 2,646-point k-mesh for the density of states): 56 s on 16 vCPUs (AMD EPYC)."]}}